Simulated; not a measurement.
{"formula": "SrAu4ZnAl2", "space_group": "R-3m", "property": "optical response and colour of a metal", "method": {"name": "r²SCAN", "program": "dft", "known_error": "In our tests on 21 metals, its reflectance near 633 nm missed the measured one by 4 percentage points in the median, but by 19 to 28 in copper, TiN and AuAl₂, and in an earlier test by 38 in VN."}, "notes": ["The spectrum is that of independent particles, without local fields or spin–orbit coupling. The free electrons' damping isn't calculated, but taken as 0.1 eV. The transitions between bands are smeared by 0.1 eV, and their lifetimes, which would smooth peaks and dips, are left out.", "A reflectance is a flat surface's at normal incidence, and the colour is that of its mirror reflection in daylight. They and ε are means over polarisations. The film is free-standing and has that mean ε, and the sunlight is AM1.5G. The sphere is far smaller than the wavelength, and a value for a range is a mean over photon energy.", "r²SCAN puts the filled d bands of Au too high, so any transitions from them begin too low, in a true metal by some tenths of an eV.", "The lowest plasmon is taken as the first energy at which ε₁ rises through zero with an ε₂ under 2, or under 5 if that zero is sharp. The strongest peak of energy loss can lie far higher. Over 8 eV ε₁ often grazes zero, so the plasmon can be many eV wide, and another zero could have counted. Its energy hasn't been tested against measurement."], "structure": {"cell": {"a": 4.392, "c": 28.364}, "sites": [["Sr", "3a", 0, 0, 0], ["Au", "6c", 0, 0, 0.1363], ["Au", "6c", 0, 0, 0.4059], ["Zn", "3b", 0, 0, 0.5], ["Al", "6c", 0, 0, 0.2377]], "relaxed_in": "r²SCAN", "starting_structure": "a calculated one from the Alexandria database"}, "values": {"unscreened_plasma_energy_of_free_electrons_eV": 5.82, "least_unscreened_plasma_energy_over_polarisations_eV": 3.27, "polarisation_of_plasmon_and_onset": "across c", "lowest_plasmon_eV": 11.59, "interband_onset_eV": null, "reflectance_percent": {"450 nm": 62, "550 nm": 68, "633 nm": 72, "650 nm": 74}, "permittivity_at_633_nm": {"ε1": -7.2, "ε2": 16}, "interband_ε2": {"0.5 eV": 60, "0.75 eV": 64, "1 eV": 41, "1.25 eV": 30, "1.5 eV": 21, "2 eV": 17, "3 eV": 9.5, "5 eV": 4.0}, "plasmonic_quality_−ε1/ε2_at_633_nm": 0.44, "colour_CIELAB": {"L*": 86, "a*": 0, "b*": 5, "C*": 5}, "sunlight_absorbed_by_an_opaque_piece_percent": 28, "daylight_through_a_10_nm_film_percent": 23, "width_of_hyperbolic_range_eV": 0.0, "absorption_of_a_small_sphere_in_water_um2_per_um3": {"400 to 700 nm": 18, "700 to 1350 nm": 2.5}, "mean_interband_ε2_from_800_to_2500_nm": 43}, "ground_state": {"method": "r²SCAN", "program": "dft", "energy_above_hull_meV_per_atom": 97, "magnetic_order": "none"}, "notes_on_the_results": {"notes": ["The free electrons' plasma energy is 5.82 eV (6.7 across c and 3.3 along c). The plasmon is given for light polarised across c, where the crystal conducts best. That polarisation's ε₁ first rises through zero at 7.32 eV, but with an ε₂ of 2.7 that is too damped to count as a plasmon. With such a loss a zero counts only if its width is under a fifth of its energy, and this one's width is 4.93 eV. The lowest zero that is sharp, or has little loss, is the plasmon at 11.59 eV.", "Up to 8 eV, the mean ε₂ of the transitions between bands has a local peak of 68 at 0.6 eV. For light polarised across c, the ε₂ of the transitions between bands is already over 1 at 0.3 eV, the lowest energy that is looked at, so no onset is given. A clear window, in which it stays under 1 just above the plasmon, is looked for only where the plasmon lies under 5 eV.", "At 633 nm, by axis, ε is −15 + 8.1i across c and 8.1 + 33i along c. Depending on the polarisation, it reflects 79% across c and 58% along c, a contrast of 21 points.", "Between 0.5 and 5 eV, a small sphere of it in water absorbs with its most prominent peak at 4.40 eV, where its cross-section for each volume is 125 μm² per μm³ and ε is −2.8 + 3.1i. The sphere's plasmon needs ε₁ near −3.5 and a small ε₂.", "From 0.48 eV to 2.11 eV, ε₁ is negative for one polarisation and positive for another, and that is the widest of several such stretches. But to count as hyperbolic it has to be larger in size than ε₂ in both, and no such range is 0.05 eV wide. Within that stretch it comes nearest at 0.56 eV, where ε is −102 + 112i across c and 17 + 27i along c."]}, "run_times": {"this_property": ["r²SCAN single point with independent-particle optics (8 atoms, 400 k-points, 105 bands, k·p interpolation between the k-points): 85 s on 4 vCPUs (Intel Xeon)."]}}